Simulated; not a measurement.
{"formula": "Ti2IrPt", "space_group": "Cmmm", "property": "Bader charges", "method": {"name": "r²SCAN, with Bader's analysis of the density", "program": "our DFT code", "known_error": "In our tests on over 100 crystals, our DFT code's and VASP's mean charges of an element differed by 0.01 e in the median, and by about 0.3 e at most, in perchlorates, where our DFT code's match a calculation with all the electrons."}, "notes": ["A Bader charge is not an oxidation state: in a salt it's usually smaller, and in an alloy it also counts how the atoms share the space.", "Our own script averages the atoms' charges, and gives any maximum of the density on a bond between two like atoms of a non-metal or metalloid to those atoms.", "Electrons between the atoms, as in an electride, count as an atom's unless the density has a maximum there.", "The values leave out spin–orbit coupling."], "caution": "The crystal's structure or ground state is in some doubt; see the notes after the results.", "structure": {"cell": {"a": 5.719, "b": 7.376, "c": 2.867}, "sites": [["Ti", "4e", 0.25, 0.25, 0], ["Ir", "2c", 0.5, 0, 0.5], ["Pt", "2d", 0, 0, 0.5]], "relaxed_in": "r²SCAN", "starting_structure": "a calculated one from the Alexandria database"}, "values": {"mean_charges_e": {"Ti": 1.47, "Ir": -1.5, "Pt": -1.44}, "mean_basin_volumes_Å3": {"Ti": 9.4, "Ir": 21.1, "Pt": 20.6}}, "ground_state": {"method": "r²SCAN", "program": "our DFT code", "energy_above_hull_meV_per_atom": 40, "magnetic_order": "antiferromagnetic"}, "notes_on_the_results": {"notes": ["The remaining notes are on the crystal's structure and ground state.", "DFT often gives a metal weak moments that the real one lacks, so this one's may not be real."]}, "run_times": {"this_property": ["Our DFT code, r²SCAN single point with Bader charges (8 atoms, 1,764 k-points, spin-polarised): 2.6 min on 16 vCPUs (Intel Xeon)."]}}